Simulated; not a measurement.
{"film": "amorphous InGaZnO₄ of low density (5.24 g/cm³)", "defect": "a proton", "series": "Protons in whole cells of amorphous In–Ga–Zn oxides, from film to film", "method": "Plane-wave PAW DFT in our DFT code, at the one k-point (¼, ¼, ¼) and at the film's own fixed lattice. r²SCAN found the structures, with the middle of a smooth cutoff at 330 eV in the searches and then at 540 eV. HSE06, DD-PBE0 and HISS are single points at those structures, at 510 eV. DD-PBE0 has 1/ε∞ = 0.307 of exact exchange, by the film's calculated ε∞, and HISS is a double range-separated hybrid. An even number of electrons was relaxed without spin, and then tested for a lower magnetic state in r²SCAN, but not in the hybrids. \"HSE06, relaxed\" has each structure converged again in HSE06. The search alone was at the k-point (½, ½, ½). A site is named by the metals about its O in the perfect film. The proton was relaxed from three starts on every O, and from more on the lower ones, with no anneal of the film. The hydride was relaxed in holes throughout the cell, and again about the lowest. A minimum or a hop wasn't kept if its atoms that move over 0.5 Å are 20 or more, and form a chain across the cell, and so join their own images. A glass can relax for good when it's disturbed. So at low or limiting minima the defect was undone and the film relaxed, and any gain of over 0.05 eV was added back there, and at each minimum that is nearer to that film than to the first. That test can miss a gain, so a low site may still owe some of its depth to one. It can also find a gain that a form hadn't taken, which puts that form too high. At −1, H was also searched throughout the cell as a hydroxyl beside two electrons that metals trap, mostly by drawing two metals together as the O between them made way. That search was at (¼, ¼, ¼), and passed over any form whose undoing left the glass itself lower. Each such form has its own correction for images. It had no hops, so how fast it arises is unknown. The table's energies are r²SCAN single points at 540 eV on the search's structures. An O's lowest minimum may also be one that the search for hops came upon, and the low sites were searched hardest. The cell's lowest were relaxed again at 540 eV. A linear fit of ours, of the hybrids' energies to interatomic distances, then picked any further minima of charge +1 that a hybrid might put under the lowest, and up to three of those were converged too. One was passed over if it lay in another relaxed film, or if its own or a neighbour's undoing showed a gain in r²SCAN, or by that fit one of over half its depth in a hybrid. No value is the fit's. A formation energy has the Fermi level at the same method's conduction edge, with the atoms at rest, counts O from ½O₂ and H from ½H₂, and has Kumagai and Oba's correction for a charge's images, as the mean over the cell's converged structures at that charge. The level is the Fermi level at which the lowest forms that were found at the two charges tie, wherever they lie in the cell. It's counted from that edge, so one in the gap is negative. Lengths, charges and harmonic wavenumbers are r²SCAN's. In, Ga and Zn count as bonded to O within 2.65, 2.35 and 2.5 Å, and to H within 2.45, 2.2 and 2.25. A bond to O is broken or made if it passes that by 0.15 Å on both sides.", "film's_making": "The film is modelled by 8 cubic, periodic and stoichiometric cells of 168 atoms, with no surface and no hydrogen of their own. A learned potential cooled each from a melt, at 10 K/ps from 1,900 to 700 K, in a swollen box that it then released, which left it less dense, with wider voids. r²SCAN relaxed the cells to zero pressure, though a cube keeps a shear stress of about 1 GPa, and aged them: it put a vacancy (neutral, and +2) or a proton at each O, or a hydride beside each metal atom, relaxed, undid that and relaxed again, and kept any form that was over 0.04 eV lower with no O–O or metal–metal bond. A wider search can still find lower ones. A sputtered or ALD film isn't made so, and its structure may differ.", "known_errors": "In six cells of different compositions, r²SCAN's search for the proton went on with more starts at every O and about 70% more hops, which lowered the lowest site in one, by 0.06 eV. An anneal by a learned potential, of 32 ps at up to 900 K, then led to a deeper site in two, by 0.12 and 0.18 eV (9 and 15% of the long-range barrier), or in all six, by up to 0.5, if changes that span the cell count. None of those cells was of lowered density. Some of a site's depth in a hybrid may be a gain of the film's that r²SCAN lacks. The remaining tests were of defects at single sites in such films. Forms in five compositions were relaxed again in cells eight times as large, in r²SCAN at the lower cutoff and with no new search. Some bare vacancies then gave their electrons to the band, and fell by 0.4 to 1.5 eV (30% of r²SCAN's gap or more), so the small cell can hold forms that a film wouldn't. They were all three neutral ones whose filled level lay within 0.3 eV of the conduction edge, three of 13 from there to 0.7, and seven of nine at +1 within 0.6, but none of 13 deeper forms. With electrons kept at the defect, 39 levels moved by 0.05 eV (root mean square; 4% of that gap), and 81 formation energies by 0.06, but 20 others, in which more than five atoms move over 0.5 Å, by 0.18 (15%). At the same structures, 16 r²SCAN levels differed in VASP by 0.04 eV, and 40 formation energies by 0.07 (root mean squares; 3 and 5% of the gap). From each method's conduction edge, 29 levels lay on average 0.57 eV higher in r²SCAN than in the RPA with G₀W₀'s edge, and 0.40 higher in HSE06 (19 and 14% of G₀W₀'s gap). DD-PBE0's and HISS's differed from the RPA's by 2 and 5% of it (root mean squares), though their gaps are 17% wider. Those tests were made before the hydroxyl was searched at −1. With about twice the starts its energy stayed within 0.05 eV at 17 of 24 sites, fell at six, by up to 0.3 eV (about 25% of r²SCAN's gap), and rose at one, by 0.4. A site then also starts from the whole cell's other minima, which lowered about one in eight, by a median of 0.3 eV and up to 1.2. Others may be missed by as much. In cells eight times as large, 20 forms with two electrons trapped beside one H were relaxed again too. Five of the nine whose filled level lay over r²SCAN's conduction edge or within 0.3 eV of it gave them to the band, but none of 11 deeper ones. With their electrons kept, their levels moved by 0.05 eV (root mean square; 3% of r²SCAN's gap). With the hydroxyl, 13 r²SCAN levels differed in VASP by 0.02 eV (2% of the gap), and 11 lay on average 0.57 eV over the RPA's, HSE06's 0.36 over, DD-PBE0's 0.04 under and HISS's 0.06 over (19, 12, 1 and 2% of G₀W₀'s gap). The correction for images puts its whole charge at the H, which by a model of two point charges lowers its level by about 0.02 eV.", "lab_check": "We found no measured thermodynamic level or formation energy of this defect in an amorphous film, so those and their trends with composition are unchecked. r²SCAN and HSE06 make H a shallow donor in crystalline ZnO, In₂O₃ and β-Ga₂O₃, as H or muonium is observed to be, while DD-PBE0 and HISS put its (+1/−1) level 0.3 eV under β-Ga₂O₃'s conduction edge. In dense amorphous InGaZnO₄ each method makes the lowest H⁺ stabler than the lowest H⁻ up to the conduction edge, in all eight cells, and in HSE06 no neutral atom was stable at any of 58 sites, as measured carriers and muons imply. A hydroxyl beside two trapped electrons, which was searched after that check, is stabler than the cell's lowest H⁺ at the edge in one of them in DD-PBE0 and HISS, and in none in r²SCAN or HSE06. With no bar set, H⁻'s filled level there (at the 50 or so sites where it stood out from the valence band) was on average 27% shallower in HSE06 than a measured state that grows with H but may be OH's, and 3 to 6% deeper in HISS and DD-PBE0. Five of hydrogen's harmonic wavenumbers in crystalline ZnO and In₂O₃ were 5.3% from measured ones in r²SCAN (root mean square, with the stretches' anharmonicity taken out), which just misses our bar of 5%. HSE06's gap of amorphous InGaZnO₄ is 21% under measured ones, and DD-PBE0's and HISS's are 8 to 9% over.", "cell": {"name": "cell 1", "atoms": "In24 Ga24 Zn24 O96", "side_Å": 13.43, "film's_density_g/cm³": 5.24, "defects_per_cm³": "4e+20"}, "table_in_r²SCAN": {"columns": "the O and its metals; and at its lowest minimum, H's distances to that O and to the next in Å, the furthest move of an atom of the film in Å, and the energy. Energies are in eV, over the table's lowest.", "rows": ["72 In3Zn 0.971 2.20 0.7 0.68", "73 In3Ga 0.978 2.06 0.4 1.45", "74 InGa2 0.984 2.00 0.4 1.43", "75 Ga3 0.995 1.65 0.2 1.43", "76 Ga2Zn 0.984 2.08 0.5 1.20", "77 In2GaZn 0.979 2.21 0.7 1.94", "78 InGa2Zn 1.001 1.72 0.6 0.57", "79 InGa2 0.974 2.22 0.3 0.77", "80 InGaZn 0.969 3.09 0.2 1.26", "81 InGa2Zn 0.972 2.00 0.4 0.84", "82 Ga2Zn 0.979 2.20 0.3 1.00", "83 GaZn2 0.982 1.92 1.6 0.40", "84 In2Zn 0.977 1.95 0.5 0.49", "85 InZn2 0.978 1.96 0.5 0.37", "86 Ga2Zn 0.979 2.00 0.4 0.62", "87 InGaZn 0.971 2.58 0.7 0.91", "88 InGaZn 0.977 2.54 0.6 1.18", "89 In2Zn2 0.988 1.75 1.4 0.00", "90 In2Ga 0.984 1.98 0.5 0.90", "91 In2Zn 1.047 1.50 1.1 0.95", "92 GaZn3 0.992 1.80 0.6 1.48", "93 InGaZn2 0.975 1.79 1.4 0.77", "94 Ga2Zn 0.972 2.29 0.6 0.79", "95 In2Ga 0.977 2.38 0.4 1.21", "96 InGaZn 0.969 2.55 1.2 1.03", "97 In2Zn 0.965 2.75 0.2 0.52", "98 Ga2Zn 0.968 2.44 0.5 0.53", "99 In3 0.969 2.28 0.5 0.38", "100 In2Zn2 0.972 2.24 0.7 1.06", "101 In2Ga 0.973 2.73 0.3 1.42", "102 InZn3 0.994 1.70 1.1 0.73", "103 InGa2 0.971 2.33 0.2 1.27", "104 In2Ga 0.976 2.25 0.5 0.48", "105 InGa2 0.985 1.63 0.6 0.90", "106 InGaZn2 0.970 2.60 1.0 0.99", "107 In2Ga 0.968 2.21 1.3 0.10", "108 InGaZn 0.979 2.13 1.5 0.80", "109 InGaZn 0.978 2.02 1.2 0.43", "110 InGaZn 0.968 2.94 0.6 0.92", "111 In2Zn 0.967 2.44 1.2 0.84", "112 InGaZn2 0.983 1.88 1.8 1.05", "113 GaZn2 0.976 2.24 0.6 0.82", "114 InGaZn2 0.990 1.74 0.8 0.97", "115 InGaZn 1.001 1.67 0.4 0.39", "116 InGaZn 1.040 1.46 1.8 0.15", "117 InGaZn2 0.994 1.74 1.6 0.87", "118 In2GaZn 0.999 1.73 1.0 0.65", "119 InGaZn 0.969 2.71 0.3 0.88", "120 InGaZn 0.975 2.46 0.3 1.12", "121 In2Zn 0.968 2.57 1.3 0.65", "122 InGaZn2 0.966 2.82 1.5 1.09", "123 Ga2Zn 0.969 2.71 0.3 1.02", "124 In2Ga 0.971 2.54 0.2 0.77", "125 GaZn2 0.975 2.58 0.6 0.65", "126 In2Ga 0.977 2.24 0.5 0.75", "127 In2Ga 1.030 1.48 0.7 0.62", "128 GaZn2 0.974 1.87 2.0 0.49", "129 In2Ga2 0.973 2.15 1.1 1.13", "130 In2GaZn 0.972 2.59 0.6 1.05", "131 In2Ga2 1.002 1.67 1.0 0.73", "132 InGaZn 1.004 1.63 0.3 0.73", "133 InGaZn 0.971 2.59 0.8 0.80", "134 In3Zn 0.993 1.76 1.2 1.04", "135 In3Zn 0.973 2.17 0.5 1.09", "136 InGa2Zn 0.984 2.01 1.1 1.00", "137 InGa2 0.969 2.80 0.6 1.12", "138 InGa2Zn 0.975 2.07 1.5 0.96", "139 InGaZn 0.968 2.63 0.6 0.80", "140 In2Ga 0.987 1.82 1.0 0.09", "141 InGaZn 0.967 2.73 0.5 0.80", "142 InZn2 0.973 2.62 0.4 0.62", "143 InGaZn 0.966 2.78 0.9 0.56", "144 InZn3 0.969 2.70 0.6 1.12", "145 InZn3 0.971 2.35 1.1 1.49", "146 InGaZn 0.971 2.71 0.4 1.29", "147 InGaZn 0.979 1.90 1.3 0.68", "148 In2Zn2 0.967 2.40 0.4 0.75", "149 Ga3 0.973 2.20 0.2 1.49", "150 InGa2 0.969 2.27 0.4 1.00", "151 InGaZn2 0.976 2.14 0.4 0.88", "152 InGaZn 0.988 1.91 0.8 0.74", "153 InGa2 0.971 2.29 0.3 0.70", "154 In2Ga 0.973 2.57 0.5 1.00", "155 In2Zn 0.975 2.36 0.5 0.40", "156 In2Ga 0.972 2.33 0.3 0.74", "157 InGaZn 0.970 2.52 0.4 0.49", "158 In2GaZn 1.041 1.44 1.2 1.06", "159 In3 0.971 2.24 1.0 0.77", "160 Ga2Zn 1.017 1.59 0.7 1.28", "161 InGaZn 1.014 1.62 0.5 0.85", "162 InGaZn2 0.974 2.30 0.7 1.08", "163 InGa2 0.978 1.88 0.5 1.09", "164 In2Ga 0.996 1.82 0.6 0.89", "165 InZn2 0.964 2.51 1.2 0.53", "166 In2Zn 0.968 2.52 0.3 0.66", "167 InGaZn 0.976 2.63 0.3 1.23"], "mean_eV": 0.86, "standard_deviation_eV": 0.34, "mean_by_metals_eV": {"InZn2": "0.50 at 3 sites", "GaZn2": "0.59 at 4 sites", "In2Zn2": "0.60 at 3 sites", "In2Zn": "0.65 at 7 sites", "In2Ga": "0.75 at 12 sites", "InGaZn": "0.82 at 22 sites", "InGa2Zn": "0.84 at 4 sites", "Ga2Zn": "0.92 at 7 sites", "In3Zn": "0.94 at 3 sites", "InGaZn2": "0.96 at 8 sites", "InGa2": "1.04 at 8 sites", "InZn3": "1.12 at 3 sites", "In2GaZn": "1.17 at 4 sites"}}, "cell's_gap_eV": {"r²SCAN": 1.5, "HSE06": 2.66, "DD-PBE0": 3.92, "HISS": 3.55, "HSE06, relaxed": 2.73}, "lowest_at_charge_+1": [{"site": "O 89 (In2Zn2)", "its_metals_in_the_perfect_film_(and_how_many_O_each_has)": "Zn at 1.99 Å (4 O), Zn at 2.09 Å (4 O), In at 2.16 Å (5 O), In at 2.26 Å (5 O)", "hydrogen_is": "a hydroxyl", "hydrogen": [{"nearest_O_Å": 0.988, "next_O_Å": 1.75, "between_those_O_Å": 2.7, "nearest_O's_metals": "Zn at 2.00 Å (4 O), Zn at 2.06 Å (4 O), Zn at 2.11 Å (4 O)", "Bader_charge_e": 0.61}], "H's_wavenumbers_cm⁻¹": [3266, 1130, 824], "film's_change": {"furthest_move": "In by 1.43 Å", "move_over_0.5_Å": "2 In, 6 O, 1 Ga and 2 Zn", "bonds_broken": "3 In–O and 1 Zn–O", "bonds_made": "4 In–O and 2 Zn–O"}, "atoms_within_3.5_Å_xyz": "H 0.00 0.00 0.00; O 0.18 0.17 -0.96; O -0.55 -0.82 1.45; Zn -1.59 0.96 -1.48; Zn 1.63 -1.35 -1.14; O 2.23 -1.35 0.81; Zn 1.59 1.47 -1.68; O -2.02 1.85 0.24; In -2.00 0.63 1.90; Ga 0.92 -1.76 2.10; Zn 2.90 0.46 1.25; O 2.65 1.91 -0.02; O -2.30 -0.70 -2.36; In -1.89 -2.58 1.14; O 2.55 -0.13 -2.26; O 0.76 -2.94 -1.72", "formation_energy_eV": {"r²SCAN": -1.08, "HSE06": -0.7, "DD-PBE0": -0.05, "HISS": 0.0, "HSE06, relaxed": -0.68}}, {"site": "O 140 (In2Ga)", "its_metals_in_the_perfect_film_(and_how_many_O_each_has)": "Ga at 1.89 Å (4 O), In at 2.14 Å (5 O), In at 2.14 Å (5 O)", "hydrogen_is": "a hydroxyl", "hydrogen": [{"nearest_O_Å": 0.987, "next_O_Å": 1.82, "between_those_O_Å": 2.77, "nearest_O's_metals": "In at 2.14 Å (5 O), In at 2.16 Å (5 O)", "Bader_charge_e": 0.61}], "H's_wavenumbers_cm⁻¹": [3294, 1106, 813], "film's_change": {"furthest_move": "Ga by 1.03 Å", "move_over_0.5_Å": "1 Ga, 1 Zn and 1 O", "bonds_broken": "1 Ga–O and 1 Zn–O", "bonds_made": "2 Ga–O and 1 Zn–O"}, "atoms_within_3.5_Å_xyz": "H 0.00 0.00 0.00; O -0.93 0.02 0.33; O 1.61 -0.67 -0.53; O 1.37 2.12 -0.39; In -1.29 -1.94 1.18; In -2.17 1.42 -0.71; Ga 1.98 -1.52 1.06; In 0.79 -1.39 -2.31; O 0.54 -1.66 2.21; Ga 0.41 2.62 1.14; Zn 2.92 0.85 -0.15; O 0.10 0.41 -3.02; O 0.54 1.60 2.63; Zn -0.25 -0.06 3.13; Zn 0.48 2.14 -2.25; O -1.22 2.91 0.41; O -1.18 -2.38 -1.94; O 2.97 0.00 1.70", "formation_energy_eV": {"r²SCAN": -0.99, "HSE06": -0.77, "DD-PBE0": -0.26, "HISS": -0.41, "HSE06, relaxed": -0.73}}, {"site": "O 107 (In2Ga)", "its_metals_in_the_perfect_film_(and_how_many_O_each_has)": "Ga at 1.89 Å (4 O), In at 2.06 Å (4 O), In at 2.22 Å (6 O)", "hydrogen_is": "a hydroxyl", "hydrogen": [{"nearest_O_Å": 0.967, "next_O_Å": 2.23, "between_those_O_Å": 2.86, "nearest_O's_metals": "Ga at 1.94 Å (5 O), In at 2.31 Å (6 O)", "Bader_charge_e": 0.59}], "H's_wavenumbers_cm⁻¹": [3715, 936, 518], "film's_change": {"furthest_move": "In by 1.27 Å", "move_over_0.5_Å": "2 In, 10 O and 2 Zn", "bonds_broken": "5 In–O, 1 Ga–O and 2 Zn–O", "bonds_made": "2 In–O, 1 Ga–O and 2 Zn–O"}, "atoms_within_3.5_Å_xyz": "H 0.00 0.00 0.00; O 0.53 -0.81 -0.01; O -0.54 1.04 1.89; Ga 2.40 -0.37 0.25; Ga 0.22 -0.59 2.56; O -2.06 -1.63 -0.88; In -0.68 -2.70 0.52; O 2.51 1.46 0.09; O 1.99 0.03 2.23; In 1.43 2.13 1.79; O -1.90 -1.70 1.96; Zn -1.58 -1.15 -2.63; O 2.64 -1.25 -1.62; O 0.62 -2.38 2.31", "formation_energy_eV": {"r²SCAN": -0.98, "HSE06": -0.85, "DD-PBE0": -0.37, "HISS": -0.55, "HSE06, relaxed": -0.83}, "notes": ["This site came from another search of the cell, and was added once this one had ended. No hop from it or form at −1 about it was tried here, so the long-range barrier and D hold only once it's in equilibrium with the other sites. The lowest way out of it that a search at a single site found was 0.82 eV high in r²SCAN."]}], "lowest_H⁻_at_charge_−1,_from_196_starts": [{"hydrogen_is": "H on metal", "hydrogen": [{"nearest_O_Å": 2.364, "its_metals": "In at 1.70 Å (3 O)", "Bader_charge_e": -0.25}], "H's_wavenumbers_cm⁻¹": [1887, 414, 352], "film's_change": {"furthest_move": "In by 1.36 Å", "move_over_0.5_Å": "1 In", "bonds_broken": "2 In–O"}, "atoms_within_3.5_Å_xyz": "H 0.00 0.00 0.00; In -1.19 -1.14 0.40; O -0.14 2.12 -1.04; O 2.32 -1.18 -0.88; O -0.30 -3.07 0.25; O -1.86 -1.01 2.39; Zn 1.53 -2.83 -0.16; O 0.53 0.21 -3.20; Ga 1.80 -0.97 -2.60; O -3.01 -1.32 -0.48; In -1.05 1.51 -2.77; In 1.74 2.84 -0.75", "formation_energy_eV": {"r²SCAN": 0.17, "HSE06": -0.04, "DD-PBE0": -0.55, "HISS": -0.41, "HSE06, relaxed": -0.06}}, {"hydrogen_is": "H on metal", "hydrogen": [{"nearest_O_Å": 2.794, "its_metals": "In at 1.74 Å (4 O)", "Bader_charge_e": -0.38}], "H's_wavenumbers_cm⁻¹": [1727, 553, 413], "film's_change": {"furthest_move": "O by 0.89 Å", "move_over_0.5_Å": "4 O, 1 In and 1 Ga", "bonds_broken": "1 In–O and 1 Ga–O", "bonds_made": "1 In–O"}, "atoms_within_3.5_Å_xyz": "H 0.00 0.00 0.00; In -0.77 -0.78 1.35; O 1.45 1.06 -2.14; In -0.13 2.32 -1.62; O -1.34 0.70 -2.52; O -2.79 -0.16 0.93; O 0.73 2.86 0.17; O 0.75 -2.12 2.02; Ga 2.67 -0.14 -1.47; O 1.63 -1.61 -2.02; In -2.89 0.75 -1.00; O 3.15 -0.32 0.26; Zn 2.33 -1.92 1.03; In 0.30 -0.42 -3.19; O -1.94 2.59 -0.56; O -1.64 -2.91 0.83", "formation_energy_eV": {"r²SCAN": 0.44, "HSE06": 0.31, "DD-PBE0": -0.21, "HISS": -0.06, "HSE06, relaxed": 0.28}}], "level_(+1/−1)_with_H⁻_alone_at_−1,_from_the_conduction_edge_eV": {"r²SCAN": 0.63, "HSE06": 0.4, "DD-PBE0": -0.09, "HISS": 0.07, "HSE06, relaxed": 0.39}, "methods_agree_on_its_sign": false, "lowest_hydroxyls_beside_two_trapped_electrons_at_charge_−1,_from_362_starts": [{"hydrogen_is": "a hydroxyl", "hydrogen": [{"nearest_O_Å": 0.968, "next_O_Å": 2.5, "between_those_O_Å": 3.09, "nearest_O's_metals": "Zn at 2.03 Å (4 O), Zn at 2.12 Å (5 O), In at 2.37 Å (5 O)", "Bader_charge_e": 0.57}], "trapped_electrons": {"of_the_highest_filled_level": "In with 4 O has 25% (and gains 0.76 e), In with 5 O has 14% (and gains 0.37 e)", "closest_of_those_metals": "In–In at 2.83 Å, against 3.79 in the perfect film"}, "H's_wavenumbers_cm⁻¹": [3718, 902, 526], "film's_change": {"furthest_move": "O by 1.85 Å", "move_over_0.5_Å": "9 O, 1 In, 2 Ga and 2 Zn", "bonds_broken": "3 In–O, 3 Ga–O and 2 Zn–O", "bonds_made": "2 In–O, 2 Ga–O and 1 Zn–O"}, "atoms_within_3.5_Å_xyz": "H 0.00 0.00 0.00; O -0.26 -0.69 -0.63; Zn -2.12 -1.30 -0.10; O -0.93 2.31 -0.26; Zn 0.67 -0.18 -2.46; O 2.04 -1.17 1.14; In 1.32 -2.43 -0.33; Ga -2.02 1.46 -1.52; O 1.01 1.70 -2.32; Zn 0.90 2.85 -0.83; O -3.07 0.35 -0.52; In 2.98 0.60 1.28; O 2.48 2.27 0.17; O 2.11 -1.49 -2.17; O -1.71 0.22 -2.96", "formation_energy_eV": {"r²SCAN": -0.42, "HSE06": -0.74, "DD-PBE0": -1.23, "HISS": -1.05, "HSE06, relaxed": -0.98}, "notes": ["Converging it again in HSE06 moved an atom by 1.2 Å, to another structure, whose energy is the one given."]}, {"hydrogen_is": "a hydroxyl", "hydrogen": [{"nearest_O_Å": 1.011, "next_O_Å": 1.59, "between_those_O_Å": 2.58, "nearest_O's_metals": "Ga at 1.85 Å (4 O), In at 2.13 Å (5 O)", "Bader_charge_e": 0.63}], "trapped_electrons": {"of_the_highest_filled_level": "In with 3 O has 20% (and gains 0.75 e), In with 3 O has 12% (and gains 0.45 e)", "closest_of_those_metals": "In–In at 2.77 Å, against 5.95 in the perfect film"}, "H's_wavenumbers_cm⁻¹": [2824, 1337, 892], "film's_change": {"furthest_move": "In by 3.56 Å", "move_over_0.5_Å": "3 In, 6 O and 2 Zn", "bonds_broken": "7 In–O, 1 Ga–O and 1 Zn–O", "bonds_made": "3 In–O and 2 Zn–O"}, "atoms_within_3.5_Å_xyz": "H 0.00 0.00 0.00; O 0.65 0.23 -0.74; O -0.92 0.09 1.30; Ga -0.05 1.76 -1.52; Ga -1.29 1.88 1.25; Ga 0.04 -0.99 2.42; In 2.65 -0.08 -0.08; O 1.85 -1.11 1.77; O -0.32 2.90 -0.05; O -2.71 -0.89 -1.56; O 2.62 -2.08 -0.64; O -1.61 1.79 -2.43", "formation_energy_eV": {"r²SCAN": -0.23, "HSE06": -0.56, "DD-PBE0": -0.99, "HISS": -0.71, "HSE06, relaxed": -0.58}, "notes": ["The film doesn't go back once this form is undone, but in r²SCAN stays 1.04 eV over where it began, which could hide a gain of its own."]}, {"hydrogen_is": "a hydroxyl", "hydrogen": [{"nearest_O_Å": 0.965, "next_O_Å": 2.38, "between_those_O_Å": 3.05, "nearest_O's_metals": "Zn at 1.95 Å (4 O), Zn at 1.97 Å (4 O)", "Bader_charge_e": 0.58}], "trapped_electrons": {"of_the_highest_filled_level": "In with 4 O has 17% (and gains 0.52 e), In with 4 O has 15% (and gains 0.52 e)", "closest_of_those_metals": "In–In at 2.94 Å, against 3.61 in the perfect film"}, "H's_wavenumbers_cm⁻¹": [3755, 908, 490], "film's_change": {"furthest_move": "O by 2.65 Å", "move_over_0.5_Å": "2 O and 3 Zn", "bonds_broken": "2 In–O and 2 Zn–O", "bonds_made": "3 Zn–O"}, "atoms_within_3.5_Å_xyz": "H 0.00 0.00 0.00; O -0.86 0.44 0.00; O 2.12 1.03 -0.31; Zn -1.07 1.51 -1.62; Zn -2.24 -0.65 0.89; Zn 1.01 2.67 0.28; O -1.36 -2.39 0.84; In 1.73 1.08 -2.45; O 0.42 2.87 -1.56; O -0.79 3.16 1.13", "formation_energy_eV": {"r²SCAN": -0.07, "HSE06": -0.4, "DD-PBE0": -0.85, "HISS": -0.57, "HSE06, relaxed": -0.42}, "notes": ["The film doesn't go back once this form is undone, but in r²SCAN stays 1.28 eV over where it began, which could hide a gain of its own."]}], "that_level_with_the_lower_of_H⁻_and_a_hydroxyl_beside_two_trapped_electrons_eV": {"r²SCAN": 0.33, "HSE06": 0.05, "DD-PBE0": -0.43, "HISS": -0.25, "HSE06, relaxed": -0.07}, "methods_agree_on_that_one's_sign": false, "notes": ["The defect was undone at 55 minima of charge +1, and the film gained under 0.05 eV at each, in r²SCAN."], "run_times": ["rough r²SCAN relaxations of a search, in our DFT code, 63 runs (169 atoms): 11 to 62 s each on one H200.", "rough r²SCAN relaxations of a search, in our DFT code, 18 runs (169 atoms): 10 to 51 s each on one H100.", "r²SCAN single points at the search's sites, with the search for lower states, in our DFT code, 3 runs (169 atoms): 10 to 111 s each on one H100.", "r²SCAN single points at the search's sites, with the search for lower states, in our DFT code, 3 runs (169 atoms): 90 to 109 s each on one H200.", "r²SCAN relaxation and single point, in our DFT code, 5 runs (168 to 169 atoms): 13 to 19 s each on one H200.", "single points in HSE06, DD-PBE0, HISS, with the search for lower states, in our DFT code, 13 runs (168 to 169 atoms): 39 to 80 s each on one H200.", "HSE06 relaxation and single point, in our DFT code, 6 runs (169 atoms): 24 to 30 s each on one H200.", "r²SCAN relaxation and single point, in our DFT code, 5 runs (168 to 169 atoms): 14 to 19 s each on one H100.", "HSE06 relaxation and single point, in our DFT code, 5 runs (168 to 169 atoms): 22 to 47 s each on one H100.", "rough r²SCAN relaxations of a search, in our DFT code (168 atoms): 51 s on 8 vCPUs (AMD EPYC).", "single points in r²SCAN, HSE06, DD-PBE0, HISS, with the search for lower states, in our DFT code (168 atoms): 133 s on one H200.", "single points in HSE06, with the search for lower states, in our DFT code (168 atoms): 43 s on one H200.", "single points in HSE06, DD-PBE0, HISS, with the search for lower states, in our DFT code, 14 runs (168 to 169 atoms): 41 to 70 s each on one H100.", "the whole cell's rough r²SCAN force constants, by finite differences, in our DFT code, 9 runs (169 atoms): 120 to 265 s each on one H200.", "the whole cell's rough r²SCAN force constants, by finite differences, in our DFT code, 10 runs (169 atoms): 135 to 206 s each on one H100.", "r²SCAN saddle search and single point, in our DFT code, 8 runs (169 atoms): 14 to 20 s each on one H200.", "HSE06 saddle search and single point, in our DFT code, 7 runs (169 atoms): 37 to 47 s each on one H200.", "HSE06 saddle search and single point, in our DFT code, 7 runs (169 atoms): 36 to 45 s each on one H100.", "r²SCAN saddle search and single point, in our DFT code, 2 runs (169 atoms): 15 to 17 s each on one H100.", "the molecule H₂ in each method, in our DFT code (2 atoms): 47 s on one H200.", "r²SCAN saddle search and single point, in our DFT code, 4 runs (169 atoms): 219 to 398 s each on 8 vCPUs (AMD EPYC, Intel Xeon).", "r²SCAN force constants by finite differences, in our DFT code, 5 runs (169 atoms): 13 to 20 s each on one H200.", "r²SCAN force constants by finite differences, in our DFT code, 2 runs (169 atoms): 18 s each on one H100.", "rough r²SCAN relaxations of a search, in our DFT code, 96 runs (168 to 169 atoms): 116 to 3,223 s each on 4 vCPUs (AMD EPYC, Intel Xeon).", "r²SCAN relaxation and single point, in our DFT code, 6 runs (168 to 169 atoms): 212 to 971 s each on 8 vCPUs (AMD EPYC, Intel Xeon).", "r²SCAN force constants by finite differences, in our DFT code, 3 runs (169 atoms): 547 to 1,537 s each on 8 vCPUs (Intel Xeon)."]}